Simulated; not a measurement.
{"series": "Ions by the loss of OH from VO(OH)ₙ, in the gas", "what_changes": "the number of OH ligands, n", "about": "These values are gathered from the members' own records, and the series may have further members that aren't given here. A pair of members is compared in the methods that have both. The methods disagree on it if two put it in opposite orders, each by more than any stated margin, and it's otherwise too close to tell if one is within that margin. Signs are counted likewise. A percentage is null where the mean size is within the margin. Agreement between methods doesn't show that they're right.", "quantities": [{"quantity": "the threshold at 0 K of dissociative attachment, with the electron on what is lost, in eV", "methods_and_checks": ["A threshold is the least energy that an electron has to bring for the parts at rest, with no barrier or resonance calculated, and a negative one means that the step gives out energy. Single points in PySCF, in a triple-zeta basis with diffuse functions (quadruple zeta for CCSD(T)), on ωB97X-D3(BJ) structures, with a shared spin–orbit shift and, unless the value is vertical, zero-point energy. A member may never have been made. Each ion has the lowest form that any start reached. Other isomers weren't searched for, and may lie lower. Thresholds of attachment aren't checked against measurements."], "members": [{"member": "e⁻ + VO(OH) → VO + OH⁻", "ωB97M-V": 2.86, "PBE0-D3(BJ)": 2.68, "r²SCAN-D4": 2.64, "B2GP-PLYP-D3(BJ)": 2.72, "CCSD(T)": 2.78}, {"member": "e⁻ + VO(OH)2 → VO(OH) + OH⁻", "note": "ωB97M-V is 0.35 eV from CCSD(T) for this value, so the main value is unsure.", "ωB97M-V": 2.86, "PBE0-D3(BJ)": 3.02, "r²SCAN-D4": 3.49, "B2GP-PLYP-D3(BJ)": 3.14, "CCSD(T)": 3.21}, {"member": "e⁻ + VO(OH)3 → VO(OH)2 + OH⁻", "ωB97M-V": 2.14, "PBE0-D3(BJ)": 2.33, "r²SCAN-D4": 2.69, "B2GP-PLYP-D3(BJ)": 2.63, "CCSD(T)": 2.47}], "agreement": {"margin": 0.05, "all methods": {"on_each_member's_sign": {"agree": 3, "disagree": 0}, "on_each_pair's_order": {"agree": 1, "disagree": 0, "too_close_to_tell": 2}}, "PBE0-D3(BJ) against ωB97M-V": {"on_each_member's_sign": {"agree": 3, "disagree": 0}, "on_each_pair's_order": {"agree": 2, "disagree": 0, "too_close_to_tell": 1}, "mean_difference": 0.0567, "mean_absolute_difference_as_percent_of_the_mean_size": 6.7, "mean_absolute_difference_in_changes_between_members_as_percent_of_their_mean_size": 51.4}, "r²SCAN-D4 against ωB97M-V": {"on_each_member's_sign": {"agree": 3, "disagree": 0}, "on_each_pair's_order": {"agree": 1, "disagree": 0, "too_close_to_tell": 2}, "mean_difference": 0.32, "mean_absolute_difference_as_percent_of_the_mean_size": 17.8, "mean_absolute_difference_in_changes_between_members_as_percent_of_their_mean_size": 118.1}, "B2GP-PLYP-D3(BJ) against ωB97M-V": {"on_each_member's_sign": {"agree": 3, "disagree": 0}, "on_each_pair's_order": {"agree": 2, "disagree": 0, "too_close_to_tell": 1}, "mean_difference": 0.21, "mean_absolute_difference_as_percent_of_the_mean_size": 11.6, "mean_absolute_difference_in_changes_between_members_as_percent_of_their_mean_size": 87.5}, "CCSD(T) against ωB97M-V": {"on_each_member's_sign": {"agree": 3, "disagree": 0}, "on_each_pair's_order": {"agree": 2, "disagree": 0, "too_close_to_tell": 1}, "mean_difference": 0.2, "mean_absolute_difference_as_percent_of_the_mean_size": 9.7, "mean_absolute_difference_in_changes_between_members_as_percent_of_their_mean_size": 59.7}}}, {"quantity": "the threshold at 0 K of dissociative ionisation, in eV", "methods_and_checks": ["A threshold is the least energy that an electron has to bring for the parts at rest, with no barrier or resonance calculated, and a negative one means that the step gives out energy. Single points in PySCF, in a triple-zeta basis with diffuse functions (quadruple zeta for CCSD(T)), on ωB97X-D3(BJ) structures, with a shared spin–orbit shift and, unless the value is vertical, zero-point energy. A member may never have been made. Each ion has the lowest form that any start reached. Other isomers weren't searched for, and may lie lower. The check that follows covers only the members that are marked as within it. On 16 measured thresholds of dissociative ionisation (of halomethanes, three hydrides and three carbonyls), ωB97M-V is off by a mean of 0.25 eV (2.1%), which passes the limit of 3% that was set beforehand, as do its trends."], "members": [{"member": "e⁻ + VO(OH) → VO⁺ + OH + 2 e⁻", "ωB97M-V": 11.76, "PBE0-D3(BJ)": 11.72, "r²SCAN-D4": 11.85, "B2GP-PLYP-D3(BJ)": 11.69, "CCSD(T)": 11.83}, {"member": "e⁻ + VO(OH)2 → VO(OH)⁺ + OH + 2 e⁻", "note": "In r²SCAN-D4, VO(OH)⁺ slid away from the electronic state that it started in.", "ωB97M-V": 12.73, "PBE0-D3(BJ)": 12.71, "r²SCAN-D4": 12.85, "B2GP-PLYP-D3(BJ)": 12.69, "CCSD(T)": 12.92}, {"member": "e⁻ + VO(OH)3 → VO(OH)2⁺ + OH + 2 e⁻", "ωB97M-V": 12.82, "PBE0-D3(BJ)": 12.77, "r²SCAN-D4": 12.85, "B2GP-PLYP-D3(BJ)": 12.65, "CCSD(T)": 12.9}], "agreement": {"margin": 0.05, "all methods": {"on_each_member's_sign": {"agree": 3, "disagree": 0}, "on_each_pair's_order": {"agree": 2, "disagree": 0, "too_close_to_tell": 1}}, "PBE0-D3(BJ) against ωB97M-V": {"on_each_member's_sign": {"agree": 3, "disagree": 0}, "on_each_pair's_order": {"agree": 3, "disagree": 0}, "mean_difference": -0.0367, "mean_absolute_difference_as_percent_of_the_mean_size": 0.3, "mean_absolute_difference_in_changes_between_members_as_percent_of_their_mean_size": 2.8}, "r²SCAN-D4 against ωB97M-V": {"on_each_member's_sign": {"agree": 3, "disagree": 0}, "on_each_pair's_order": {"agree": 2, "disagree": 0, "too_close_to_tell": 1}, "mean_difference": 0.08, "mean_absolute_difference_as_percent_of_the_mean_size": 0.6, "mean_absolute_difference_in_changes_between_members_as_percent_of_their_mean_size": 8.5}, "B2GP-PLYP-D3(BJ) against ωB97M-V": {"on_each_member's_sign": {"agree": 3, "disagree": 0}, "on_each_pair's_order": {"agree": 2, "disagree": 0, "too_close_to_tell": 1}, "mean_difference": -0.0933, "mean_absolute_difference_as_percent_of_the_mean_size": 0.8, "mean_absolute_difference_in_changes_between_members_as_percent_of_their_mean_size": 12.3}, "CCSD(T) against ωB97M-V": {"on_each_member's_sign": {"agree": 3, "disagree": 0}, "on_each_pair's_order": {"agree": 2, "disagree": 0, "too_close_to_tell": 1}, "mean_difference": 0.113, "mean_absolute_difference_as_percent_of_the_mean_size": 0.9, "mean_absolute_difference_in_changes_between_members_as_percent_of_their_mean_size": 11.3}}}, {"quantity": "the threshold at 0 K of dissociative attachment, with the electron on what remains, in eV", "methods_and_checks": ["A threshold is the least energy that an electron has to bring for the parts at rest, with no barrier or resonance calculated, and a negative one means that the step gives out energy. Single points in PySCF, in a triple-zeta basis with diffuse functions (quadruple zeta for CCSD(T)), on ωB97X-D3(BJ) structures, with a shared spin–orbit shift and, unless the value is vertical, zero-point energy. A member may never have been made. Each ion has the lowest form that any start reached. Other isomers weren't searched for, and may lie lower. Thresholds of attachment aren't checked against measurements."], "members": [{"member": "e⁻ + VO(OH) → VO⁻ + OH", "note": "In the reference determinant of CCSD(T), VO⁻ is a mixture of spins (⟨S²⟩ is 2.18, against 2.00 for a pure triplet), which makes CCSD(T) and B2GP-PLYP-D3(BJ) less sure.", "ωB97M-V": 3.42, "PBE0-D3(BJ)": 3.33, "r²SCAN-D4": 3.4, "B2GP-PLYP-D3(BJ)": 3.5, "CCSD(T)": 3.35}, {"member": "e⁻ + VO(OH)2 → VO(OH)⁻ + OH", "note": "CCSD(T) is unsure, since its triples move it by 0.62 eV for this value.", "ωB97M-V": 3.36, "PBE0-D3(BJ)": 3.24, "r²SCAN-D4": 3.6, "B2GP-PLYP-D3(BJ)": 3.69, "CCSD(T)": 3.67}, {"member": "e⁻ + VO(OH)3 → VO(OH)2⁻ + OH", "note": "ωB97M-V is 0.63 eV from CCSD(T) for this value, so the main value is unsure. CCSD(T) is unsure, since its triples move it by 1.13 eV for this value.", "ωB97M-V": 2.48, "PBE0-D3(BJ)": 2.63, "r²SCAN-D4": 3.29, "B2GP-PLYP-D3(BJ)": 3.37, "CCSD(T)": 3.11}], "agreement": {"margin": 0.05, "all methods": {"on_each_member's_sign": {"agree": 3, "disagree": 0}, "on_each_pair's_order": {"agree": 2, "disagree": 1}}, "PBE0-D3(BJ) against ωB97M-V": {"on_each_member's_sign": {"agree": 3, "disagree": 0}, "on_each_pair's_order": {"agree": 3, "disagree": 0}, "mean_difference": -0.02, "mean_absolute_difference_as_percent_of_the_mean_size": 3.9, "mean_absolute_difference_in_changes_between_members_as_percent_of_their_mean_size": 28.7}, "r²SCAN-D4 against ωB97M-V": {"on_each_member's_sign": {"agree": 3, "disagree": 0}, "on_each_pair's_order": {"agree": 2, "disagree": 1}, "mean_difference": 0.343, "mean_absolute_difference_as_percent_of_the_mean_size": 11.6, "mean_absolute_difference_in_changes_between_members_as_percent_of_their_mean_size": 88.3}, "B2GP-PLYP-D3(BJ) against ωB97M-V": {"on_each_member's_sign": {"agree": 3, "disagree": 0}, "on_each_pair's_order": {"agree": 2, "disagree": 1}, "mean_difference": 0.433, "mean_absolute_difference_as_percent_of_the_mean_size": 14.0, "mean_absolute_difference_in_changes_between_members_as_percent_of_their_mean_size": 86.2}, "CCSD(T) against ωB97M-V": {"on_each_member's_sign": {"agree": 3, "disagree": 0}, "on_each_pair's_order": {"agree": 2, "disagree": 1}, "mean_difference": 0.29, "mean_absolute_difference_as_percent_of_the_mean_size": 10.9, "mean_absolute_difference_in_changes_between_members_as_percent_of_their_mean_size": 74.5}}}]}